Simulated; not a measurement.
{"material": "amorphous Mg₂Y₂O₅ on InGaAs₂", "family": "amorphous insulators on silicon, germanium and other cubic channels", "design": {"channel": "InGaAs2", "host": "Y", "guest": "Mg", "share": 0.5, "nitrogen": 0}, "what": "one cell of amorphous Mg₂Y₂O₅", "formula": "Mg24Y24O60", "method": "Quenched from the melt with the learned potential PET-MAD, which also gave the vibrations, and relaxed with its cell in r²SCAN (our DFT code). The gap with vibrations is from one snapshot, so its difference from the gap at rest is noisy. A gap is at Γ. It passes over one filled level for every 20 anions, and up to as many empty ones that are spread over fewer than ten atoms. The optical permittivity is from r²SCAN in VASP.", "check_against_measurements": {"summary": "This method failed its check, against internal photoemission from one group on 12 channels and photoemission from seven groups on silicon. Between channels, a change in the insulator's conduction edge over the channel's valence edge was 0.68 eV off (root mean square), where 0.5 was allowed and predicting no change gives 0.70. A change of insulator was 0.69 eV off for electrons, against 0.64, and 0.87 for holes, against 0.92. Without silica, both were about twice as far off as predicting no change. Against internal photoemission, the conduction edges of insulators other than silica lay 0.5 eV too low on silicon, on average, and 0.5 eV too high on germanium. Barriers for holes were 0.7 eV too high on average, and Al₂O₃'s and HfO₂'s on silicon 0.9 to 2.3 eV too high. Nine of the alloy channels weren't compared, SiGe among them. The channel's gap, which the barrier for electrons subtracts, is unchecked, as are the density, the permittivity and the bonds.", "properties": {}}, "caveats": ["By our own rule, a cell is partly crystallised if its cations' strongest Bragg peak is over half a perfect crystal's. Glassy ones have 0.15 to 0.4 of it, and some lie between.", "The hybrid's gaps of these glasses can miss those of real films by about 2 eV either way. Silica's is 9.9 eV against a measured 8.9 (Afanas'ev and Stesmans, 2000)."], "quench_ps": 14.1, "partly_crystallised": false, "density_g_cm3": 4.134, "optical_permittivity_zz": 3.398, "gap_ev": {"r2scan": 4.045, "hse06": 4.994, "dielectric_dependent_pbe0": 6.123, "dielectric_dependent_pbe0_with_vibrations": 5.782}, "cations": {"Mg": {"anions_around": 4.208, "median_bond_angstrom": 1.999}, "Y": {"anions_around": 6.083, "median_bond_angstrom": 2.284}}, "largest_force_left_ev_angstrom": 0.018, "structure_from_learned_potential": {"lattice_angstrom": [[11.367, 0.0, 0.0], [0.0, 11.367, 0.0], [0.0, 0.0, 11.367]], "sites_fractional": [["O", 0.6501, 0.63, 0.0154], ["O", 0.2314, 0.7851, 0.249], ["Mg", 0.9898, 0.3857, 0.5646], ["O", 0.4584, 0.8304, 0.144], ["O", 0.7147, 0.6645, 0.2627], ["Y", 0.3885, 0.0482, 0.9056], ["O", 0.9616, 0.6118, 0.3785], ["Y", 0.6457, 0.476, 0.1305], ["O", 0.7173, 0.4283, 0.313], ["Mg", 0.2794, 0.1283, 0.6682], ["O", 0.0502, 0.3276, 0.4129], ["Y", 0.7981, 0.2221, 0.7277], ["O", 0.611, 0.6815, 0.7419], ["Y", 0.5323, 0.563, 0.8696], ["O", 0.4552, 0.974, 0.3546], ["Y", 0.8072, 0.9787, 0.2423], ["O", 0.1931, 0.5327, 0.5828], ["Y", 0.5975, 0.5761, 0.4021], ["Y", 0.2374, 0.1926, 0.157], ["O", 0.4867, 0.5086, 0.2349], ["O", 0.3855, 0.4474, 0.7788], ["O", 0.5572, 0.9483, 0.8698], ["Y", 0.0483, 0.666, 0.5499], ["Mg", 0.4861, 0.0035, 0.1837], ["Y", 0.2808, 0.7913, 0.0557], ["Mg", 0.0693, 0.1393, 0.5361], ["O", 0.9272, 0.9028, 0.8655], ["Y", 0.1153, 0.2851, 0.8397], ["Y", 0.1387, 0.9514, 0.3459], ["O", 0.9871, 0.0617, 0.4025], ["Mg", 0.1143, 0.4012, 0.275], ["Mg", 0.5753, 0.8948, 0.4556], ["Y", 0.0593, 0.6938, 0.2236], ["Mg", 0.6242, 0.2838, 0.9281], ["Mg", 0.9914, 0.0281, 0.7629], ["O", 0.8994, 0.0924, 0.6359], ["O", 0.3988, 0.4766, 0.4684], ["O", 0.7106, 0.3042, 0.0796], ["O", 0.0262, 0.1294, 0.9033], ["Mg", 0.6192, 0.7561, 0.1339], ["O", 0.2796, 0.3406, 0.285], ["O", 0.5306, 0.2318, 0.3394], ["Y", 0.2299, 0.8704, 0.7003], ["Mg", 0.8257, 0.7466, 0.386], ["O", 0.9127, 0.3399, 0.8527], ["O", 0.242, 0.9127, 0.9156], ["O", 0.8544, 0.6513, 0.8234], ["Mg", 0.886, 0.9727, 0.5111], ["Mg", 0.6512, 0.2043, 0.2091], ["O", 0.118, 0.7163, 0.7406], ["Mg", 0.38, 0.3139, 0.9014], ["O", 0.3655, 0.7192, 0.7152], ["O", 0.3741, 0.2308, 0.565], ["Mg", 0.4407, 0.3759, 0.3348], ["O", 0.1621, 0.0169, 0.1665], ["O", 0.7485, 0.9019, 0.4239], ["O", 0.9581, 0.8429, 0.3008], ["O", 0.0544, 0.769, 0.048], ["Y", 0.337, 0.4825, 0.1094], ["Mg", 0.9671, 0.7711, 0.7748], ["O", 0.6505, 0.4123, 0.7939], ["Y", 0.0446, 0.965, 0.0157], ["O", 0.9265, 0.8212, 0.6058], ["O", 0.5038, 0.206, 0.8304], ["Y", 0.7011, 0.279, 0.4496], ["O", 0.9493, 0.53, 0.6454], ["Mg", 0.4016, 0.126, 0.4213], ["Mg", 0.3918, 0.8165, 0.3063], ["O", 0.2054, 0.7901, 0.5081], ["Y", 0.2394, 0.5794, 0.8002], ["Y", 0.7503, 0.5139, 0.653], ["O", 0.5986, 0.9125, 0.6248], ["O", 0.4846, 0.7367, 0.4267], ["Mg", 0.0498, 0.4616, 0.0589], ["O", 0.2488, 0.3338, 0.019], ["Mg", 0.5587, 0.0601, 0.715], ["Mg", 0.499, 0.8311, 0.746], ["O", 0.7883, 0.1735, 0.312], ["Mg", 0.951, 0.5064, 0.8148], ["O", 0.9187, 0.0673, 0.1203], ["Mg", 0.688, 0.9933, 0.9801], ["O", 0.1338, 0.0291, 0.6599], ["O", 0.7528, 0.8559, 0.0804], ["O", 0.0253, 0.3054, 0.1571], ["O", 0.6436, 0.048, 0.1452], ["Y", 0.3439, 0.6509, 0.5346], ["O", 0.2256, 0.1107, 0.4187], ["O", 0.6353, 0.1872, 0.619], ["Y", 0.8807, 0.2223, 0.0178], ["O", 0.615, 0.4374, 0.5404], ["O", 0.2765, 0.1899, 0.8282], ["O", 0.4995, 0.4096, 0.0028], ["O", 0.7374, 0.6597, 0.5187], ["Y", 0.7379, 0.7931, 0.6556], ["O", 0.0997, 0.4833, 0.8931], ["O", 0.3855, 0.9906, 0.7073], ["Mg", 0.9589, 0.2047, 0.301], ["O", 0.1157, 0.2817, 0.6401], ["O", 0.9106, 0.5586, 0.1181], ["Mg", 0.8462, 0.5337, 0.2791], ["O", 0.3403, 0.6254, 0.9716], ["O", 0.7437, 0.1434, 0.8987], ["O", 0.3921, 0.1113, 0.0892], ["Y", 0.8482, 0.7098, 0.0061], ["O", 0.8287, 0.3429, 0.5805], ["Y", 0.2413, 0.3571, 0.5013], ["Y", 0.5055, 0.3345, 0.6648], ["O", 0.1588, 0.5317, 0.1745]]}, "structure_after_r2scan": {"lattice_angstrom": [[11.629, -0.144, -0.31], [-0.144, 11.429, -0.008], [-0.31, -0.008, 11.122]], "sites_fractional": [["O", 0.6227, 0.6207, 0.0375], ["O", 0.229, 0.7985, 0.2473], ["Mg", 0.9851, 0.3837, 0.5547], ["O", 0.4575, 0.8252, 0.1565], ["O", 0.7091, 0.68, 0.2809], ["Y", 0.3938, 0.0479, 0.9041], ["O", 0.9554, 0.6455, 0.3691], ["Y", 0.6198, 0.4612, 0.1412], ["O", 0.7221, 0.4427, 0.3172], ["Mg", 0.2829, 0.128, 0.6686], ["O", 0.0485, 0.328, 0.4049], ["Y", 0.8054, 0.2052, 0.7237], ["O", 0.6501, 0.7033, 0.807], ["Y", 0.5152, 0.5663, 0.8709], ["O", 0.4785, 0.9705, 0.3693], ["Y", 0.8021, 0.9732, 0.2353], ["O", 0.1929, 0.5352, 0.5832], ["Y", 0.5995, 0.5824, 0.4094], ["Y", 0.2619, 0.1784, 0.1681], ["O", 0.476, 0.5054, 0.248], ["O", 0.3764, 0.4413, 0.7719], ["O", 0.5515, 0.9545, 0.8725], ["Y", 0.0527, 0.6752, 0.5527], ["Mg", 0.4926, 0.9933, 0.1937], ["Y", 0.282, 0.7913, 0.0497], ["Mg", 0.0496, 0.1379, 0.5564], ["O", 0.9203, 0.8817, 0.8435], ["Y", 0.1139, 0.2726, 0.8584], ["Y", 0.1393, 0.96, 0.3244], ["O", 0.9969, 0.0639, 0.4018], ["Mg", 0.1087, 0.397, 0.261], ["Mg", 0.5932, 0.8861, 0.4711], ["Y", 0.0535, 0.7035, 0.2059], ["Mg", 0.6177, 0.2881, 0.9171], ["Mg", 0.0046, 0.0084, 0.7611], ["O", 0.9059, 0.0799, 0.6363], ["O", 0.3996, 0.4658, 0.4926], ["O", 0.6986, 0.3015, 0.0784], ["O", 0.0061, 0.12, 0.9002], ["Mg", 0.6122, 0.7579, 0.149], ["O", 0.2708, 0.3524, 0.2873], ["O", 0.5287, 0.2394, 0.3327], ["Y", 0.2512, 0.8692, 0.6939], ["Mg", 0.8201, 0.7459, 0.4222], ["O", 0.9073, 0.3419, 0.8484], ["O", 0.274, 0.8989, 0.8944], ["O", 0.8803, 0.6379, 0.8231], ["Mg", 0.8849, 0.9757, 0.4997], ["Mg", 0.6472, 0.1953, 0.2066], ["O", 0.1287, 0.72, 0.7426], ["Mg", 0.3741, 0.3112, 0.8977], ["O", 0.3947, 0.7059, 0.7234], ["O", 0.3618, 0.2285, 0.5553], ["Mg", 0.4306, 0.3748, 0.3491], ["O", 0.154, 0.026, 0.1382], ["O", 0.7517, 0.9044, 0.4093], ["O", 0.9741, 0.8751, 0.224], ["O", 0.0832, 0.7724, 0.0214], ["Y", 0.3212, 0.4792, 0.1123], ["Mg", 0.0183, 0.7455, 0.859], ["O", 0.6351, 0.4279, 0.7982], ["Y", 0.0065, 0.9628, 0.0373], ["O", 0.9235, 0.819, 0.5639], ["O", 0.4935, 0.2103, 0.8225], ["Y", 0.6994, 0.2862, 0.4469], ["O", 0.9517, 0.5294, 0.629], ["Mg", 0.4196, 0.1202, 0.4241], ["Mg", 0.3898, 0.822, 0.3203], ["O", 0.2183, 0.7822, 0.5099], ["Y", 0.2391, 0.571, 0.7952], ["Y", 0.7559, 0.5088, 0.6629], ["O", 0.6332, 0.9082, 0.6448], ["O", 0.4854, 0.7332, 0.4381], ["Mg", 0.0245, 0.4795, 0.0512], ["O", 0.2494, 0.3221, 0.0214], ["Mg", 0.5621, 0.0603, 0.716], ["Mg", 0.5306, 0.8239, 0.7577], ["O", 0.7826, 0.1728, 0.3214], ["Mg", 0.9657, 0.4961, 0.798], ["O", 0.9061, 0.0922, 0.1324], ["Mg", 0.6783, 0.9976, 0.9802], ["O", 0.1406, 0.0224, 0.6545], ["O", 0.7462, 0.8539, 0.0672], ["O", 0.9969, 0.3286, 0.142], ["O", 0.6417, 0.0397, 0.1455], ["Y", 0.3491, 0.6444, 0.5387], ["O", 0.2643, 0.0997, 0.3502], ["O", 0.6323, 0.1904, 0.6174], ["Y", 0.868, 0.2356, 0.0155], ["O", 0.62, 0.4385, 0.541], ["O", 0.268, 0.1813, 0.8316], ["O", 0.4842, 0.4093, 0.0032], ["O", 0.7292, 0.6644, 0.5494], ["Y", 0.7844, 0.8007, 0.6964], ["O", 0.1043, 0.4807, 0.8934], ["O", 0.3944, 0.9991, 0.6881], ["Mg", 0.9479, 0.2024, 0.2924], ["O", 0.1066, 0.2829, 0.6451], ["O", 0.8994, 0.5845, 0.1063], ["Mg", 0.8368, 0.5603, 0.2692], ["O", 0.336, 0.6207, 0.9721], ["O", 0.7301, 0.1452, 0.891], ["O", 0.4041, 0.0997, 0.0933], ["Y", 0.7847, 0.6915, 0.9774], ["O", 0.8302, 0.3362, 0.5857], ["Y", 0.2325, 0.3616, 0.5064], ["Y", 0.5007, 0.339, 0.6563], ["O", 0.147, 0.5376, 0.1685]]}, "run_times": ["r²SCAN and HSE06 on the channel's crystal in our DFT code (8 atoms): 279 s on 16 vCPUs (AMD EPYC).", "melt, quench and vibrations of the glass with PET-MAD, 6 runs (108 atoms): 1,428 to 1,977 s each on 4 vCPUs (AMD EPYC).", "r²SCAN relaxation of the glass in our DFT code, 6 runs (108 atoms): 84 to 479 s each on 16 vCPUs (AMD EPYC, Intel Xeon).", "levels of the glass in our DFT code, once with HSE06 and twice with dielectric-dependent PBE0, 6 runs (108 atoms): 195 to 563 s each on 16 vCPUs (AMD EPYC, Intel Xeon).", "melt and quench of the insulator on the channel with PET-MAD, 10 runs (253 atoms): 1,013 to 1,316 s each on 16 vCPUs (AMD EPYC).", "r²SCAN relaxation of the stack in our DFT code, 10 runs (253 atoms): 282 to 669 s each on 16 vCPUs (AMD EPYC, Intel Xeon)."]}